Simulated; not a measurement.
{"formula": "Ag2InGa2", "space_group": "P6_3/mmc", "property": "electric field gradients and quadrupole couplings", "method": {"name": "r²SCAN", "program": "dft", "known_error": "In our tests on 74 crystals, 83 quadrupole couplings of various elements lay typically 10% from the measured ones, and within 25% four times in five, though small ones can be far off."}, "notes": ["The gradients are for atoms at rest. Vzz is the tensor's principal value of largest size. A coupling is the size of eQVzz/h, for the isotope's tabulated quadrupole moment Q (Stone, IAEA, INDC(NDS)-0833, 2021).", "Spin–orbit coupling is left out, which can move the gradients at and beside In. In our tests it moved some heavy elements' by next to nothing, and Bi's in Bi₂Se₃ by over half."], "caution": "Some of these results are doubtful; see the notes after them.", "values": {"sites": {"Ag": {"Vzz_1e21_V_per_m2": -5.98, "asymmetry": 0.0}, "In": {"Vzz_1e21_V_per_m2": 8.27, "asymmetry": 0.0, "isotope": "115In", "quadrupole_coupling_size_MHz": 154, "highest_NQR_line_MHz": 25.7}, "Ga": {"Vzz_1e21_V_per_m2": -3.01, "asymmetry": 0.0, "Vzz_axis": "along c (towards a neighbouring Ag)", "isotope": "69Ga", "quadrupole_coupling_size_MHz": 12.4, "highest_NQR_line_MHz": 6.22}}}, "structure": {"cell": {"a": 4.206, "c": 13.374}, "sites": [["Ag", "4f", "1/3", "2/3", 0.1425], ["In", "2b", 0, 0, 0.25], ["Ga", "4f", "1/3", "2/3", 0.5546]], "relaxed_in": "r²SCAN", "starting_structure": "a guess, made by putting other elements into another crystal's structure, and relaxing or resizing it with learned potentials"}, "ground_state": {"method": "r²SCAN", "program": "dft", "energy_above_hull_meV_per_atom": 79, "magnetic_order": "none"}, "notes_on_the_results": {"notes": ["By Löwdin's projections, Ga's p orbital along the axis of Vzz holds 0.79 electrons, and the two across it 0.67 each on average. These counts move charge from anions to cations, so they compare only between sites with like neighbours, and to about 0.03 electron. In our tests an imbalance of under 0.2 electron followed the gradient poorly.", "At Ag and In, a coarser mesh of k-points may change the gradient by up to a quarter, or by 0.04 × 10²¹ V/m² where it is small."]}, "run_times": {"this_property": ["r²SCAN single point with electric field gradients (10 atoms, 2,178 k-points): 30 s on 16 vCPUs (Intel Xeon).", "r²SCAN single point with electric field gradients (10 atoms, 1,125 k-points): 41 s on 4 vCPUs (Intel Xeon).", "r²SCAN single point (10 atoms, 576 k-points): 45 s on 4 vCPUs (Intel Xeon).", "Together these used 14 vCPU-minutes."]}}